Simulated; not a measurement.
{"series": "C2H2* → 2 CH* on Rh(111)", "what_changes": "the layer that covers the face", "about": "These values are gathered from the members' own records, and the series may have further members that aren't given here. A pair of members is compared in the methods that have both. The methods disagree on it if two put it in opposite orders, each by more than any stated margin, and it's otherwise too close to tell if one is within that margin. Signs are counted likewise. A percentage is null where the mean size is within the margin. Agreement between methods doesn't show that they're right.", "quantities": [{"quantity": "the top above the free molecule, in eV", "methods_and_checks": ["Plane-wave PAW DFT. rev-vdW-DF2 made the structures and vibrations, from starts that learned potentials proposed, and r²SCAN+rVV10, optB88-vdW and RPBE are single points on those structures. optB88-vdW is close kin to rev-vdW-DF2, so their agreement shows little. RPBE has no dispersion, so it binds large fragments too weakly, to the slab and to each other. A star marks what is adsorbed. Energies are electronic, with no zero-point energy unless they say so. PET-MAD ran with D3 dispersion. A covered cell keeps its whole layer, and no barrier to getting through that is counted. Against 15 barriers of small molecules on Ru, Rh, Ir and NiAl, derived from measurements (three are those of functionals that match molecular beams, one of them RPBE), the mean absolute error was 0.41 eV (46% of the mean size) in rev-vdW-DF2, 0.50 (55%) in r²SCAN+rVV10, 0.35 (39%) in optB88-vdW and 0.16 (18%) in RPBE. On average rev-vdW-DF2 put the 7 from the gas 0.56 eV (77%) too low, the 5 splittings on the surface 0.29 eV (31%) too low and the 3 recombinations 0.28 eV (22%) too high. In rev-vdW-DF2, 29 differences between them of over 0.2 eV (0.87 on average) were 58% off, and 86% had the right sign. So rev-vdW-DF2 missed our pass mark (0.2 eV and 25%, with differences under 50% off and 85% right in sign). RPBE met it. Trends between faces are barely tested. No measured case had a halogen, a precursor or a large ligand, or was on Mo or a silicide. That check is of clean faces. Among spectators only two values were checked, water's binding among O on Ru and CO's barrier to burning among O on Rh (with 0.44 of a layer, against the measured 0.5), and the mean absolute error was 0.18 eV (20% of the mean size) in rev-vdW-DF2, 0.33 (37%) in r²SCAN+rVV10, 0.18 (21%) in optB88-vdW and 0.27 (30%) in RPBE. These are too few for a pass."], "members": [{"member": "none", "note": "The C–C distance is already 2.11 Å in the minimum before this saddle, which is past what counts as a bond.", "rev-vdW-DF2": -2.18, "r²SCAN+rVV10": -2.5, "optB88-vdW": -1.98, "RPBE": -1.37}, {"member": "CHC*, 3 in the cell, or 3.0 a nm²", "note": "Its own record lists doubts.", "rev-vdW-DF2": -1.78, "r²SCAN+rVV10": -2.07, "optB88-vdW": -1.61, "RPBE": -0.97}, {"member": "C*, 4 in the cell, or 4.0 a nm²", "note": "On the lowest proposed path DFT found no saddle, and its start relaxed straight to the products. Its own record lists doubts.", "rev-vdW-DF2": -1.8, "r²SCAN+rVV10": -2.06, "optB88-vdW": -1.64, "RPBE": -1.05}, {"member": "I*, 4 in the cell, or 4.0 a nm²", "note": "On the lowest proposed path DFT couldn't converge this step's saddle, so the barrier is only an estimate, which may be too high or too low. Its own record lists doubts.", "rev-vdW-DF2": -1.74, "r²SCAN+rVV10": -2.01, "optB88-vdW": -1.57, "RPBE": -0.81}, {"member": "N*, 4 in the cell, or 4.0 a nm²", "note": "Its own record lists doubts.", "rev-vdW-DF2": -1.92, "r²SCAN+rVV10": -2.19, "optB88-vdW": -1.71, "RPBE": -1.16}, {"member": "CO*, 6 in the cell, or 6.0 a nm²", "note": "The C–C distance is already 2.16 Å in the minimum before this saddle, which is past what counts as a bond. Its own record lists doubts.", "rev-vdW-DF2": -2.12, "r²SCAN+rVV10": -2.41, "optB88-vdW": -1.95, "RPBE": -1.24}, {"member": "O*, 12 in the cell, or 11.9 a nm²", "note": "Its own record lists doubts. ", "rev-vdW-DF2": -0.11, "r²SCAN+rVV10": -0.53, "optB88-vdW": 0.14, "RPBE": 0.92}, {"member": "Si*, 16 in the cell, or 15.9 a nm²", "rev-vdW-DF2": -1.05, "r²SCAN+rVV10": -1.43, "optB88-vdW": -0.93, "RPBE": -0.43}, {"member": "Zn*, 16 in the cell, or 15.9 a nm²", "note": "Its own record lists doubts.", "rev-vdW-DF2": 1.68, "r²SCAN+rVV10": 1.41, "optB88-vdW": 1.72, "RPBE": 2.45}, {"member": "B*, 24 in the cell, or 23.8 a nm²", "note": "Its own record lists doubts. ", "rev-vdW-DF2": -2.42, "r²SCAN+rVV10": -2.48, "optB88-vdW": -2.42, "RPBE": -1.54}], "agreement": {"margin": 0.05, "all methods but RPBE": {"on_each_member's_sign": {"agree": 9, "disagree": 1}, "on_each_pair's_order": {"agree": 40, "disagree": 0, "too_close_to_tell": 5}}, "all methods": {"on_each_member's_sign": {"agree": 9, "disagree": 1}, "on_each_pair's_order": {"agree": 40, "disagree": 0, "too_close_to_tell": 5}}, "r²SCAN+rVV10 against rev-vdW-DF2": {"on_each_member's_sign": {"agree": 10, "disagree": 0}, "on_each_pair's_order": {"agree": 41, "disagree": 0, "too_close_to_tell": 4}, "mean_difference": -0.283, "mean_absolute_difference_as_percent_of_the_mean_size": 16.8, "mean_absolute_difference_in_changes_between_members_as_percent_of_their_mean_size": 7.7}, "optB88-vdW against rev-vdW-DF2": {"on_each_member's_sign": {"agree": 9, "disagree": 1}, "on_each_pair's_order": {"agree": 42, "disagree": 0, "too_close_to_tell": 3}, "mean_difference": 0.149, "mean_absolute_difference_as_percent_of_the_mean_size": 8.9, "mean_absolute_difference_in_changes_between_members_as_percent_of_their_mean_size": 6.8}, "RPBE against rev-vdW-DF2": {"on_each_member's_sign": {"agree": 9, "disagree": 1}, "on_each_pair's_order": {"agree": 43, "disagree": 0, "too_close_to_tell": 2}, "mean_difference": 0.824, "mean_absolute_difference_as_percent_of_the_mean_size": 49.0, "mean_absolute_difference_in_changes_between_members_as_percent_of_their_mean_size": 10.3}}}]}